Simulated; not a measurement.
{"formula": "Mg(ClO2)2·6H2O", "space_group": "P4_2/nmc", "property": "refractive index and optical absorption", "method": {"name": "r²SCAN+rVV10 by independent particles, moved to HSE06's gap, without excitons, local fields, phonons or spin–orbit coupling", "program": "dft", "known_error": "In our tests on three crystals of molecules or rare-gas atoms the refractive index was 6 to 9% too high, partly because their relaxed cells are denser than the measured ones."}, "notes": ["The onsets rest on HSE06's gap, which is too narrow in such crystals, and leave out excitons, which lower a real edge and so take back much of that error, or reverse it. In our two tests, that gap lay 0.3 and 0.4 eV above the measured edge of absorption.", "The remaining notes are on the crystal's structure and ground state.", "In a crystal of molecules, the gap in r²SCAN+rVV10 was typically 35 to 45% narrower than by G₀W₀ in our tests."], "values": {"refractive_index_at_long_wavelengths": 1.5, "electronic_permittivity": 2.24, "refractive_index_at_589_nm": 1.51, "refractive_index_at_589_nm_by_polarisation": {"across c": 1.52, "along c": 1.48}, "birefringence_at_long_wavelengths": 0.038, "birefringence_at_589_nm": 0.041, "abbe_number": 58, "onset_of_direct_absorption_at_1_per_μm_eV": 5.26, "onset_above_band_gap_eV": 0.15, "onset_of_direct_absorption_at_10_per_μm_eV": 7.37, "direct_absorption_at_589_nm_per_μm": 0, "efficiency_of_an_ideal_solar_cell_0.5_μm_thick_by_direct_absorption_percent": 0.0}, "structure": {"origin_choice": 2, "cell": {"a": 7.392, "c": 9.668}, "sites": [["Mg", "2a", 0.75, 0.25, 0.75], ["H", "8g", 0.25, 0.6408, 0.5163], ["H", "16h", 0.0563, 0.0559, 0.1934], ["Cl", "4d", 0.25, 0.25, -0.0007], ["O", "4c", 0.75, 0.25, 0.5398], ["O", "8f", 0.0542, 0.9458, 0.25], ["O", "8g", 0.25, 0.0774, 0.5956]], "relaxed_in": "r²SCAN+rVV10", "starting_structure": "a calculated one from the Materials Project"}, "ground_state": {"method": "r²SCAN+rVV10", "program": "dft", "energy_above_hull_meV_per_atom": 91, "magnetic_order": "none"}, "notes_on_the_results": {"notes": ["Every transition is moved up by 1.41 eV, which makes the least direct gap 5.12 eV, as in HSE06. That is also its band gap.", "The transition across r²SCAN+rVV10's least direct gap, at Γ, is forbidden or nearly so: its Kane energy 2|p|²/m is under 0.01 eV. The first transition at that point whose mean Kane energy is 1 eV or more lies 2.18 eV higher.", "The polarisations' onsets lie close together: their spread, from where one reaches 1 per μm to where all do, is 0.02 eV.", "Up to 12 eV, the mean ε₂, smoothed by 0.1 eV, has peaks of 2.5 at 8.1 eV and 0.97 at 10.6 eV."]}, "run_times": {"this_property": ["HSE06 single point with band energies (50 atoms, 18 k-points, bands at 5 k-points): 25 s on 16 vCPUs (Intel Xeon).", "r²SCAN+rVV10 single point with independent-particle optics (50 atoms, 36 k-points, 18-point k-mesh for the optics, 221 bands, k·p interpolation between the k-points): 24 s on 16 vCPUs (AMD EPYC).", "r²SCAN+rVV10 single point with independent-particle optics (50 atoms, 36 k-points, 1 k-point for the optics, 77 empty bands): 18 s on 16 vCPUs (AMD EPYC).", "Together these used 18 vCPU-minutes."]}}